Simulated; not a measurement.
{"what": "Modifying a surface, as before an etch: OH replaced by Cl, on a rearranged form of amorphous InGaZnO₄ with OH", "coverage": "8 exchanges in the cell, which is 6.9 per nm²", "series": "The coverage changes, through 1, 2, 4, 6 and 8 in the cell.", "method": "Plane-wave PAW DFT in our DFT code, with a smooth cutoff centred on 570 eV, a Γ-centred 2×2 mesh, a dipole correction, and Gaussian smearing of 0.02 eV, extrapolated to zero. Slabs and gases were relaxed in r²SCAN+rVV10. RPBE, rev-vdW-DF2 and HSE06 are single points on the r²SCAN+rVV10 structures and lattice, and of those only rev-vdW-DF2 has dispersion. The cell keeps the untreated lattice, so a modified layer can be strained. Energies have no zero-point, thermal or spin–orbit terms, and none is a barrier. Each slab's energy had a search for lower electronic states, spin-polarised ones included (a lighter one in HSE06). Each gas is the lowest of a few shapes, in each functional's own lowest spin, which needn't be the measured ground state.", "starting_surface": "Ga₁₂In₁₂Zn₁₂H₁₄O₅₅, over 116.4 Å². The slab was cut from a glass that the learned potential PET-MAD-S 1.6 quenched from the melt, and that r²SCAN+rVV10 relaxed to zero stress. Its lower part is held, and carries three split water molecules. That potential placed the water, and annealed the slab, and r²SCAN+rVV10 then chose among several forms. This is one patch of 1.2 nm² of one glass, whose sites differ from each other and from other patches'. All that, and any count in its name, describes the surface as it was first made. A further search with nothing added, on learned potentials and then in DFT, found a rearranged form, which is the start here. Its energy against the first, in eV a cell, is -0.44 in r²SCAN+rVV10, -0.20 in RPBE and -0.43 in rev-vdW-DF2. Back bonds broken: 3 Ga–O, 2 In–O and 1 Zn–O. New ones: 2 In–O, 1 Ga–O and 1 Zn–O. A real surface needn't have this form.", "search": "Basin hopping with short anneals, on the learned potentials PET-MAD-XS and PET-MAD-S (1.6), which have no spin, tried 9,311 structures, with the added atoms on the surface, in its bonds and beneath it. From the lowest, 200 more were tried on another learned potential. The lowest from a search that began on the surface as it was first made was a start and a candidate too. The lowest structures from other starting surfaces and with other added elements were also tried here, first on a learned potential. The surface's own atoms could move, but none was added or lost beyond the exchange, which fixes only the net composition. A structure didn't count if a molecule had come off (but for a hydride that hydrogen bonds hold), if two like added atoms had bonded, if one lay among the held atoms, or if it stood over 6 Å above the starting top. DFT calculated 21 of them and relaxed 18, with PET-MAD-S choosing the optimiser's steps. The lowest in this cell needn't be the real surface's form, nor one that it can reach.", "known_errors": "This surface's values haven't been checked against measurements. On elemental metals, r²SCAN+rVV10 overbound 14 measured adatoms by a mean 12% of their bonds (0.41 eV), and RPBE erred by 5%. Against nine measured enthalpies of reactions among main-group gases, the bare electronic energies were off by a mean 2% (0.16 eV) in r²SCAN+rVV10, 8% in RPBE, 5% in rev-vdW-DF2 and 2% in HSE06. Against four of tungsten's fluorides, which also lack spin–orbit coupling, r²SCAN+rVV10 overbound by a mean 7% (0.9 eV). Removal energies haven't been checked against measurements, and aren't etch rates. They can jump by several eV between coverages, with how well the hole heals. Of about 1,600 whose remaining atoms another calculation also reached, a fifth were over 10% lower with the rest in its lowest known form. RPBE's removal energies can be far below the others'. In one test each on Si, TiN and HfO₂, relaxing the slabs in RPBE at its own volume raised them by 1, 5 and 19% (up to 0.65 eV), which closed under a fifth of that difference. A second search, twice as hard and from another seed, ended over 0.05 eV a cell above or below the first in 3 of 78 plain overlayers, and in 33 of 76 rebuilt layers. Those 33 differed by a median 3% of the mean reaction energy (0.04 eV), and four by over 10%. On the same structures and one k-point, VASP differed from our DFT code by a mean 0.7% in both 173 reaction energies (0.01 eV) and 100 removal energies (0.03 eV). Lower structures can still have been missed. A rebuilt layer's shift of levels depends on the structure that its search ended in, which all the methods share. In 76 such layers a second search moved it by a mean 22% (0.24 eV) in r²SCAN+rVV10, and by up to 2 eV, with a change of sign. It moved 78 plain overlayers' shifts by a mean 4%, and seven of those by 0.05 to 0.5 eV.", "lowest_structure_in_r²SCAN+rVV10": "Back bonds broken in the cell, besides those of the atoms that were exchanged: 1. Added atoms that lie beneath a neighbour: 0. Atoms other than H, N, O, S and halogens that lie over 1.2 Å from the starting places that they best match: 1 Zn (up to 1.3 Å). New bonds among the surface's own atoms: 2 Ga–O and 2 Zn–O. New bonds to the starting surface's terminal groups aren't counted, though those can take part.", "reaction_energies_eV (negative is downhill)": [{"reaction": "OH(surface) + HCl(g) → Cl(surface) + H₂O(g)", "mean_from_the_starting_surface": {"r²SCAN+rVV10": -0.4, "RPBE": -0.29, "rev-vdW-DF2": -0.37, "HSE06": -0.36}, "methods_on_its_sign": "they agree", "mean_from_6_to_8_in_the_cell": {"r²SCAN+rVV10": -0.02, "RPBE": 0.21, "rev-vdW-DF2": -0.01, "HSE06": 0.1}}, {"reaction": "OH(surface) + 1/2 Cl₂(g) → Cl(surface) + 1/2 O₂(g) + 1/2 H₂(g)", "mean_from_the_starting_surface": {"r²SCAN+rVV10": 1.13, "RPBE": 1.17, "rev-vdW-DF2": 1.2, "HSE06": 1.27}, "methods_on_its_sign": "they agree"}], "taking_off_an_atom": {"about": "The energy to take one atom of the surface into the gas, alone or with ligands from within 5 Å. PET-MAD-S ranked up to 12 unlike atoms that have enough within that reach, mostly with only their own and the nearest others, and DFT relaxed what the easiest of those left behind. That had no further search, so each value is an upper bound on its reaction's energy in this cell. A lone atom was taken from a modified site. Bonds and moves are net changes, since a like atom can drop into the hole. Only these products were tried.", "from_this_surface": [{"leaves_as": "InCl₃(g)", "its_unpaired_electrons_in_r²SCAN+rVV10": 0, "energy_eV": {"r²SCAN+rVV10": 3.88, "RPBE": 1.38, "rev-vdW-DF2": 3.19, "HSE06": 2.6}, "methods_on_the_sign": "they agree", "bonds_cut": {"In–O": 3, "Zn–Cl": 1, "Ga–Cl": 2}, "its_ligands": "It had 3 of its 3 ligands already.", "atoms_tried": 1, "largest_move_of_the_rest_Å": 0.63}, {"leaves_as": "GaCl₃(g)", "its_unpaired_electrons_in_r²SCAN+rVV10": 0, "energy_eV": {"r²SCAN+rVV10": 4.41, "RPBE": 1.75, "rev-vdW-DF2": 3.75, "HSE06": 2.98}, "methods_on_the_sign": "they agree", "bonds_cut": {"Ga–O": 3, "Ga–Cl": 2, "Zn–Cl": 1, "In–Cl": 1}, "net_bonds_gained_by_the_rest": {"Ga–O": 1, "In–O": -1, "Zn–Cl": -1}, "its_ligands": "It had 2 of its 3 ligands, and took 1 from other atoms.", "atoms_tried": 5, "largest_move_of_the_rest_Å": 1.45}, {"leaves_as": "ZnCl₂(g)", "its_unpaired_electrons_in_r²SCAN+rVV10": 0, "energy_eV": {"r²SCAN+rVV10": 3.52, "RPBE": 1.13, "rev-vdW-DF2": 2.79, "HSE06": 2.35}, "methods_on_the_sign": "they agree", "bonds_cut": {"Zn–O": 3, "Zn–Cl": 2, "In–Cl": 1}, "its_ligands": "It had 2 of its 2 ligands already.", "atoms_tried": 4, "largest_move_of_the_rest_Å": 0.76, "with_the_rest_in_its_lowest_known_form": {"about": "Another calculation reached a lower structure of the remaining atoms, from another starting surface on the same held atoms. Getting there from this one may take several hops, which weren't calculated.", "energy_eV": {"r²SCAN+rVV10": 2.65, "RPBE": 0.44, "rev-vdW-DF2": 2.02, "HSE06": 1.63}}}]}, "the_modified_layer": {"about": "All in r²SCAN+rVV10, as means over each group. For the surface's own atoms, two numbers are the values before and after the modification. Bonds are judged by distance. A back bond joins two of the starting surface's atoms, other than H and terminal groups, and counts as broken once it's 25% longer or another atom has gone into it. ICOHP (more negative for a stronger covalent bond, and not a bond energy) and the bond order ICOBI come from our DFT code's own, still provisional projection, and compare only between bonds of the same elements. Bader's charges are left out where their basins are in doubt. Löwdin's depend on the projection, and show only trends.", "added_atoms": [{"atoms": "2 Cl, bonded to 1 Ga and 1 In", "height_over_those_Å": 1.57, "Bader_charge_e": -0.59, "Löwdin_charge_e": -0.17, "Cl–In": {"length_Å": 2.557, "range_Å": [2.49, 2.62], "ICOHP_eV": -3.28, "ICOBI": 0.44}, "Cl–Ga": {"length_Å": 2.284, "range_Å": [2.22, 2.35], "ICOHP_eV": -4.97, "ICOBI": 0.61}}, {"atoms": "1 Cl, bonded to 3 Zn", "height_over_those_Å": 1.07, "Bader_charge_e": -0.59, "Löwdin_charge_e": -0.53, "Cl–Zn": {"length_Å": 2.426, "range_Å": [2.29, 2.51], "ICOHP_eV": -1.34, "ICOBI": 0.2}}, {"atoms": "1 Cl, bonded to 1 In and 1 Zn", "height_over_those_Å": 1.59, "Bader_charge_e": -0.58, "Löwdin_charge_e": -0.34, "Cl–In": {"length_Å": 2.395, "ICOHP_eV": -5.16, "ICOBI": 0.68}, "Cl–Zn": {"length_Å": 2.528, "ICOHP_eV": -0.96, "ICOBI": 0.17}}, {"atoms": "1 Cl, bonded to 2 Ga", "height_over_those_Å": 1.21, "Bader_charge_e": -0.58, "Löwdin_charge_e": -0.13, "Cl–Ga": {"length_Å": 2.371, "range_Å": [2.22, 2.52], "ICOHP_eV": -4.32, "ICOBI": 0.55}}, {"atoms": "1 Cl, bonded to 1 Ga", "height_over_those_Å": 1.99, "Bader_charge_e": -0.58, "Löwdin_charge_e": -0.23, "Cl–Ga": {"length_Å": 2.122, "ICOHP_eV": -7.54, "ICOBI": 0.96}}, {"atoms": "1 Cl, bonded to 1 Ga and 1 Zn", "height_over_those_Å": 1.26, "Bader_charge_e": -0.59, "Löwdin_charge_e": -0.25, "Cl–Zn": {"length_Å": 2.57, "ICOHP_eV": -0.82, "ICOBI": 0.12}, "Cl–Ga": {"length_Å": 2.197, "ICOHP_eV": -6.37, "ICOBI": 0.78}}, {"atoms": "1 Cl, bonded to 2 Zn", "height_over_those_Å": 1.72, "Bader_charge_e": -0.62, "Löwdin_charge_e": -0.57, "Cl–Zn": {"length_Å": 2.39, "range_Å": [2.24, 2.54], "ICOHP_eV": -1.62, "ICOBI": 0.25}}], "lowest_and_highest_added_atom_over_the_starting_top_Å": [-1.8, -0.33], "mean_distance_to_the_nearest_like_added_atom_Å": {"Cl": 3.4}, "the_surface's_atoms": [{"atoms": "4 Ga, bonded to 1 Cl of the added atoms", "rise_Å": -0.09, "Bader_charge_e": [1.95, 1.88], "change_of_Löwdin_charge_e": -0.13, "back_bonds_an_atom": {"before": 4.0, "kept": 3.2, "lost_in_the_exchange": 0.8}, "kept_back_bonds": {"to": "O", "length_Å": [1.885, 1.865], "ICOHP_eV": [-5.74, -5.81], "ICOBI": [0.604, 0.616]}}, {"atoms": "1 Ga, bonded to 2 Cl of the added atoms", "rise_Å": -0.33, "Bader_charge_e": [1.94, 1.85], "change_of_Löwdin_charge_e": -0.22, "back_bonds_an_atom": {"before": 4.0, "kept": 2.0, "lost_in_the_exchange": 2.0, "new": {"O": 1.0}}, "kept_back_bonds": {"to": "O", "length_Å": [1.954, 1.851], "ICOHP_eV": [-4.77, -5.83], "ICOBI": [0.518, 0.617]}}, {"atoms": "1 In, bonded to 3 Cl of the added atoms", "rise_Å": 0.14, "Bader_charge_e": [1.98, 1.84], "change_of_Löwdin_charge_e": -0.26, "back_bonds_an_atom": {"before": 6.0, "kept": 3.0, "lost_in_the_exchange": 3.0}, "kept_back_bonds": {"to": "O", "length_Å": [2.211, 2.198], "ICOHP_eV": [-3.19, -3.19], "ICOBI": [0.382, 0.381]}}, {"atoms": "1 Zn, bonded to 1 Cl of the added atoms", "rise_Å": -0.01, "Bader_charge_e": [1.34, 1.3], "change_of_Löwdin_charge_e": -0.03, "back_bonds_an_atom": {"before": 4.0, "kept": 3.0, "lost_in_the_exchange": 1.0}, "kept_back_bonds": {"to": "O", "length_Å": [2.02, 1.984], "ICOHP_eV": [-1.69, -1.81], "ICOBI": [0.223, 0.234]}}, {"atoms": "3 Zn, bonded to 2 Cl of the added atoms", "rise_Å": -0.15, "Bader_charge_e": [1.34, 1.3], "change_of_Löwdin_charge_e": -0.04, "back_bonds_an_atom": {"before": 4.3, "kept": 2.3, "broken": 0.3, "lost_in_the_exchange": 1.7, "new": {"O": 0.7}}, "kept_back_bonds": {"to": "O", "length_Å": [1.993, 1.987], "ICOHP_eV": [-1.66, -1.6], "ICOBI": [0.214, 0.206]}}], "broken_back_bonds_in_the_cell": 1}, "levels_eV": {"about": "The edges are the highest filled and lowest empty levels on the mesh, from the vacuum over the top face. The whole slab's are often states of its untreated back, so the upper half's take only levels with a third or more of their weight above about the starting slab's middle, and can jump by 1 eV or more as a level crosses that share. They are a thin slab's, which may be surface states, and aren't the bulk's ionisation energy or electron affinity.", "edges": {"r²SCAN+rVV10": {"before": {"whole_slab": [-6.23, -4.21], "upper_half": [-6.33, -4.21]}, "after": {"whole_slab": [-7.68, -5.75], "upper_half": [-7.68, -5.75]}}, "HSE06": {"before": {"whole_slab": [-6.98, -3.91], "upper_half": [-7.24, -3.91]}, "after": {"whole_slab": [-8.45, -5.48], "upper_half": [-8.45, -5.48]}}}, "rise_of_the_vacuum_level_over_the_held_atoms'_potential": {"r²SCAN+rVV10": 1.61, "RPBE": 1.57, "rev-vdW-DF2": 1.52, "HSE06": 1.64}}, "other_structures": {"others_that_r²SCAN+rVV10_relaxed_to_within_0.01_to_0.2_eV_a_cell": 6, "some_with_other_sites_or_bonds (which needn't be the next lowest)": [{"r²SCAN+rVV10_energy_above_this_one_eV_a_cell": 0.02, "added_atoms": "3 Cl bonded to 1 Ga; 2 Cl bonded to 1 Ga and 1 In; 2 Cl bonded to 2 Zn; 1 Cl bonded to 1 In. Broken bonds of the surface's own: 5. New ones: 5."}]}, "structure": {"about": "Relaxed in r²SCAN+rVV10, in Cartesian Å, and without its 61 deepest atoms.", "cell": [[10.829, 0.0, 0.0], [0.318, 10.751, 0.0], [0.0, 0.0, 32.0]], "added": ["Cl 10.53 9.60 13.63", "Cl 0.70 3.96 13.50", "Cl 6.48 9.47 13.33", "Cl 2.73 0.59 13.11", "Cl 6.95 5.35 12.87", "Cl 8.71 2.27 12.84", "Cl 3.93 4.05 12.62", "Cl 3.03 8.34 12.16"], "others": ["O 10.27 6.52 12.72", "Ga 8.63 6.51 12.00", "Zn 0.57 7.89 11.95", "In 1.93 2.50 11.90", "Zn 9.64 0.09 11.85", "Ga 0.18 5.12 11.53", "Ga 7.19 9.37 11.33", "Ga 7.95 3.65 11.31", "O 0.41 1.15 11.19", "Zn 1.89 10.28 11.14", "O 9.15 5.02 10.91", "O 8.17 7.83 10.89", "O 8.30 10.73 10.78", "O 6.41 2.82 10.76", "O 1.18 6.41 10.71", "O 10.97 9.32 10.70", "Ga 4.66 3.35 10.64", "O 1.00 3.78 10.44", "O 3.48 1.98 10.31", "Zn 4.13 8.65 10.17", "O 6.00 8.80 10.02", "In 10.67 2.14 9.47", "O 4.23 4.64 9.44", "O 8.76 3.04 9.44", "O 2.90 10.22 9.41", "In 7.32 1.38 9.39", "In 2.32 5.54 9.26", "O 7.13 5.69 9.17"]}, "run_times": ["r²SCAN+rVV10 relaxation of the starting surface in our DFT code, with other functionals' single points, 2 runs (105 atoms): 732 to 1,729 s each on 16 vCPUs (AMD EPYC, Intel Xeon).", "r²SCAN+rVV10 relaxations of a gas in our DFT code, with other functionals' single points, 8 runs (2 to 4 atoms): 29 to 800 s each on 8 vCPUs (AMD EPYC, Intel Xeon).", "r²SCAN+rVV10 relaxations with the treatment undone, in our DFT code (105 atoms): 727 s on 16 vCPUs (AMD EPYC).", "HSE06 single points in our DFT code, from r²SCAN+rVV10's states, 2 runs (93 to 105 atoms): 1,409 to 5,574 s each on 32 vCPUs (AMD EPYC 9755, Intel Xeon).", "basin hopping on the learned potentials PET-MAD-XS and PET-MAD-S (1.6), 2 runs (97 atoms): 2,201 to 2,282 s each on 16 vCPUs (AMD EPYC).", "random changes to structures, with no calculation: 7 s on 4 vCPUs (AMD EPYC).", "relaxations with a learned potential, and not DFT, 2 runs (97 atoms): 2 to 20 s each on one shared H100.", "r²SCAN+rVV10 relaxations of a coverage's candidates in our DFT code, with other functionals' single points (97 atoms): 1,920 s on 16 vCPUs (AMD EPYC).", "r²SCAN+rVV10 relaxations of the surfaces that products leave behind, in our DFT code, with other functionals' single points (93 atoms): 1,269 s on 16 vCPUs (AMD EPYC)."]}